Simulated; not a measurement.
{"formula": "La3SbO7", "space_group": "Cmcm", "property": "relaxed structure and formation energy", "method": {"name": "r²SCAN", "program": "dft", "known_error": "On oxides and halides in our tests, it missed measured formation enthalpies by 0.07 eV per atom and volumes by 1% on average. Its competing phases and elements may have used one too. Put on one zero, their energies agreed within 0.13 meV per atom in nine of ten, but about one magnetic run in fifty ended in another state."}, "notes": ["A learned potential took the relaxation's first steps, and DFT finished it. No distortion of lower symmetry was looked for, except any that an order of spins or orbitals brings, so the crystal may be unstable against one.", "The values with spin–orbit coupling rest on a further run, with no atom moved. All the others leave it out.", "The hull is built from a list of measured and predicted phases of these elements, in the same method. Most of those were relaxed by a learned potential and then loosely by DFT, which in a few left the potential's cell as it was.", "A label such as La1 counts that element's sites, in the structure's order.", "A crystal with this formula and space group has been made, but this one began from another, predicted structure, and needn't have the same arrangement of atoms.", "The formation energy is relative to double hcp La, rhombohedral Sb and O₂ molecules.", "The gap in r²SCAN is typically 20 to 30% too narrow, by our tests."], "structure": {"cell": {"a": 7.762, "b": 11.089, "c": 7.835}, "sites": [["La", "4a", 0, 0, 0], ["La", "8g", 0.2357, 0.2648, 0.25], ["Sb", "4b", 0, 0.5, 0], ["O", "4c", 0, 0.1335, 0.25], ["O", "4c", 0, 0.4447, 0.25], ["O", "4c", 0, 0.8717, 0.25], ["O", "16h", 0.1873, 0.3791, 0.5266]], "relaxed_in": "r²SCAN", "before_relaxation": {"source": "a calculated one from the Alexandria database", "space_group": "Cmcm", "cell": {"a": 7.805, "b": 11.135, "c": 7.879}, "sites": [["La", "4a", 0, 0, 0], ["La", "8g", 0.236, 0.2646, 0.25], ["Sb", "4b", 0, 0.5, 0], ["O", "4c", 0, 0.1342, 0.25], ["O", "4c", 0, 0.442, 0.25], ["O", "4c", 0, 0.872, 0.25], ["O", "16h", 0.189, 0.3783, 0.5269]]}}, "values": {"formation_energy_eV_per_atom": -3.153, "energy_above_hull_meV_per_atom": 5, "cohesive_energy_eV_per_atom": 6.26, "band_gap_eV": 3.59, "gap_is_direct": false, "least_direct_gap_eV": 3.79, "density_g_per_cm3": 6.41, "volume_Å3_per_atom": 15.33, "magnetic_order": "none", "formation_energy_with_spin_orbit_eV_per_atom": -3.15, "band_gap_with_spin_orbit_eV": 3.59, "least_direct_gap_with_spin_orbit_eV": 3.79, "dimensions_of_bonding": 3, "is_polar": false, "nearest_neighbours_Å": {"Sb–O": 1.99, "La–O": 2.34}, "neighbours": {"La1": "8 O (2 at 2.42, 2 at 2.46 and 4 at 2.78 Å) [distorted LaO₈ cube]", "La2": "7 O at 2.34 to 2.71 Å", "Sb": "6 O (4 at 1.99 and 2 at 2.05 Å) [SbO₆ octahedron, angles 84 to 96°]", "O1 and O3": "4 La at 2.34 to 2.46 Å", "O2": "2 Sb at 2.05 Å (145° apart) and 2 La at 2.71 Å", "O4": "1 Sb at 1.99 Å and 3 La (1 at 2.44, 1 at 2.54 and 1 at 2.78 Å)"}, "shortest_distances_of_other_pairs_Å": {"La–La": 3.66, "La–Sb": 3.74, "Sb–Sb": 3.92}, "lowest_mixture_of_other_formulas": [{"formula": "LaSbO4", "space_group": "P2_1/c", "share_of_atoms": 0.545, "formation_energy_eV_per_atom": -2.58, "structure_is_from": "the Materials Project"}, {"formula": "La2O3", "space_group": "P-3m1", "share_of_atoms": 0.455, "formation_energy_eV_per_atom": -3.683, "structure_is_from": "the Materials Project"}], "energy_above_that_mixture_meV_per_atom": -71}, "notes_on_the_results": {"notes": ["Through its 8 O, La1 shares edges with 10 La and 2 Sb. Through its 7 O, La2 shares edges with 7 La and 2 Sb, and corners with 1 La and 2 Sb. Through its 6 O, Sb shares edges with 6 La, and corners with 4 La and 2 Sb (Sb–O–Sb 145°).", "The crystal lies 5 meV per atom above another structure of this formula, one from the Materials Project in space group Cmcm too but with its atoms arranged differently. That structure has a formation energy of −3.158 eV per atom and 15.0 Å³ per atom, and is listed with 22 atoms in its primitive cell. On its own mesh of k-points, that structure's gap is 3.6 eV in r²SCAN.", "No moments survive from a start with parallel spins.", "The band gap is indirect, from the zone-boundary point k = (0, 1, 0) to Γ. The least direct gap lies at Γ. Here k is in the reciprocal axes of the conventional cell."]}, "run_times": {"relaxation_and_ground_state": ["The learned potential PET-MAD, first guess at the structure, which DFT may not use (22 atoms): 13 s on 4 vCPUs (Intel Xeon).", "r²SCAN single point, 3 runs (22 atoms): from 11 s (16 k-points) to 28 s (128 k-points) on 4 vCPUs (AMD EPYC), summing to 59 s.", "r²SCAN relaxation (22 atoms, 36 k-points, 5 steps): 11 s on 16 vCPUs (AMD EPYC).", "r²SCAN single point with band energies (22 atoms, 36 k-points, bands at 55 k-points): 15 s on 16 vCPUs (AMD EPYC).", "r²SCAN single point with band energies (22 atoms, 36 k-points, bands at 8 k-points): 18 s on 4 vCPUs (AMD EPYC).", "r²SCAN+SOC single point with band energies (22 atoms, 16 k-points, bands at 12 k-points): 24 s on 16 vCPUs (AMD EPYC).", "Together these used 19 vCPU-minutes."]}}